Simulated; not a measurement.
{"material": "amorphous SiO₂/largely crystalline HfO₂ with an oxide layer of 50% Gd and 50% Sm, at 3.6×10¹⁴ cations/cm²", "family": "thinner and thicker dipole layers between amorphous silica and largely crystalline hafnia", "design": {"dopant": "Sm", "codopant": "Gd", "share": 50, "cations": 4}, "added_cations_1e14_per_cm2": {"Gd": 1.81, "Sm": 1.81}, "method": "Learned potentials made this structure. NEP89 quenched the two films, and PET-MAD relaxed them, and then, with every mass set to 25 u, melted the middle of the stack at 5000 K, held it at 3200 K for 4.5 ps, cooled it to 1400 K in 9 ps and then to 100 K, and relaxed it. r²SCAN in VASP at 420 eV (PAW, Γ point, dipole correction) then relaxed it for up to 12 steps, towards 0.12 eV/Å. Atoms tagged 0 stayed where the potentials put them, and those tagged 2 moved as one body. A threshold shift is the vacuum step of a blank, which is the same stack with a layer of HfO₂, less this stack's. The learned potential is poor for open 4f shells, so it melted Y in place of Gd, and only the DFT relaxation tells the two apart. There Gd is trivalent, with its 4f electrons held in the core, so their levels are left out of the gap. The learned potential is poor for open 4f shells, so it melted Y in place of Sm, and only the DFT relaxation tells the two apart. There Sm is trivalent, with its 4f electrons held in the core, so their levels are left out of the gap. Our DFT code has no PAW file of Eu, Gd or Yb with 4f in the core, so VASP calculated these cells. The undoped ones are our DFT code's. The blank's layer has as many cations as this one. What HSE06 adds to the blank is taken from a blank with eight. No cell was tested for whether bonds still join the silica to the hafnia.", "check_against_measurements": "At this dose the method failed its check. With La, Al and Y, mean shifts from the blank were 0.165 V off, where predicting no shift gives 0.166, though the three came out in the measured order. From the stack with no layer, which wasn't the check's zero, they were 0.05 V off. The measured values were interpolated or scaled from other doses, and the other elements and quantities are unchecked at this one. Measured with Gd alone, in other stacks: about −0.35 V from a cap of unknown dose, though +0.11 V without the gate's silicon overlayer (Caraveo-Frescas et al., Applied Physics Letters, 2012). No measured shift was compared for Sm.", "limits": "There is no silicon channel, gate metal or fixed charge, and the layer was put at the interface by hand. The potentials have no explicit long-range electrostatics. PET-MAD's energies favour large dipoles more than r²SCAN's do, so it probably exaggerates differences between layers. The slab's free faces can set its gap. The melt's height is fixed by an assumed volume for each oxide, which the added thickness mostly repeats.", "note": "This is one small glass. Its step scatters from glass to glass by 0.6 to 1.2 V, depending on the layer, so only the mean of many is a prediction. A state's shares are of its weight inside VASP's PAW spheres, and another division would give other shares.", "caution": "Some of these results are doubtful; see the notes after them.", "zero_of_the_shifts": "The blank only adds HfO₂ to HfO₂, which should shift nothing, yet its vacuum step lies 0.21 ± 0.05 V from that of the stack with no layer, for an unknown cause. So the zero of these shifts is unsure by about that much, and those from the blank were mostly more negative than the measured ones.", "threshold_shift_of_all_cells_V": {"mean": -0.301, "standard_error": 0.076, "cells": 128, "mean_from_the_stack_with_no_layer": -0.088}, "r2SCAN": {"vacuum_step_hafnia_less_silica_eV": -1.231, "slab_gap_eV": 3.881, "highest_filled_state_shares": {"Si": 0.0, "O": 0.94, "Hf": 0.06, "Gd": 0.0, "Sm": 0.0}, "lowest_empty_state_shares": {"Si": 0.0, "O": 0.18, "Hf": 0.8, "Gd": 0.01, "Sm": 0.01}, "threshold_shift_V": 0.299, "largest_force_left_eV_per_angstrom": 3.417, "dopants": {"Gd": {"effective_coordination_number": 5.09, "oxygen_bond_angstrom": 2.25, "share_of_its_oxygens_on_Si": 0.73, "share_of_its_oxygens_on_Hf": 0.55}, "Sm": {"effective_coordination_number": 4.4, "oxygen_bond_angstrom": 2.252, "share_of_its_oxygens_on_Si": 0.6, "share_of_its_oxygens_on_Hf": 0.6}}, "Si_O_Si_bridges": 41, "oxygens_on_one_Si": 15, "O_O_bonds": 0}, "structure_from_the_learned_potentials": {"cell_angstrom": [10.5, 10.5, 28.0], "elements": "Si O Si O O Si Si O Si O O O O Si O Si O O O O Si O Si O O Si Si Si O O O O Si O O Si O O O Si O O O Si O Si O O O O O O O Si Si O O O O O O O Si Si Si O Si O O Si O O O Hf O O O Hf Hf O Hf O O O O O O O O O O Hf O O O Hf O O O Hf O O O O O Hf O O O Hf O Hf O Hf Hf O Hf O O O O O Hf Hf O Hf Hf O O O Hf O Hf Hf O O Hf O O O Hf O Hf Hf Gd O O O Sm Gd O O O Sm", "tags": "0000110001101111111110100001111010101101010011010100110011100000000011001221112122121221222111111121221122212212212212111222111122122112212221111111111111", "positions_angstrom": [[4.75, 7.036, 8.801], [2.42, 5.132, 6.055], [0.911, 1.338, 6.32], [9.968, 1.146, 5.551], [8.288, 10.351, 11.949], [7.331, 5.616, 9.479], [4.015, 5.354, 6.432], [6.361, 6.863, 9.011], [9.177, 10.267, 5.984], [10.306, 7.558, 10.098], [3.54, 1.435, 12.363], [8.077, 5.046, 8.153], [5.512, 2.278, 16.197], [3.578, 0.671, 10.817], [6.655, 4.39, 10.358], [2.011, 8.533, 13.56], [2.696, 4.452, 10.701], [10.268, 5.966, 12.396], [4.451, 1.127, 9.573], [2.048, 8.822, 9.678], [1.694, 4.833, 9.513], [4.184, 5.686, 8.041], [3.102, 8.356, 10.824], [8.884, 2.545, 8.265], [4.571, 6.675, 5.644], [6.017, 2.934, 6.407], [1.333, 4.062, 6.648], [8.238, 1.095, 10.935], [2.37, 7.78, 12.142], [7.51, 4.784, 12.992], [1.678, 10.088, 13.184], [9.097, 10.41, 7.624], [3.732, 2.198, 16.093], [2.568, 8.235, 5.664], [0.834, 2.081, 12.957], [8.727, 3.839, 7.292], [0.701, 7.83, 14.249], [6.971, 1.059, 9.957], [7.56, 3.459, 6.203], [9.934, 6.121, 10.831], [10.188, 4.301, 6.655], [8.19, 2.52, 11.797], [1.618, 2.688, 5.814], [0.97, 7.788, 9.016], [1.801, 6.38, 8.973], [8.093, 10.026, 13.539], [4.386, 8.223, 7.74], [2.111, 2.59, 16.191], [6.209, 0.022, 7.659], [9.6, 0.903, 10.088], [0.701, 8.116, 7.482], [10.209, 9.089, 5.463], [3.937, 3.318, 14.739], [1.847, 0.998, 12.426], [6.171, 10.5, 6.029], [0.667, 1.459, 7.919], [8.344, 6.172, 10.592], [5.619, 3.105, 12.332], [4.138, 7.244, 10.274], [5.818, 1.536, 5.568], [7.659, 10.104, 5.454], [1.819, 3.884, 8.17], [4.148, 8.184, 6.118], [5.887, 1.155, 8.769], [1.2, 8.951, 6.177], [4.926, 4.071, 6.015], [9.696, 1.158, 8.51], [5.078, 9.391, 5.528], [0.12, 4.858, 10.053], [7.006, 3.785, 11.853], [1.77, 10.483, 6.189], [5.759, 2.565, 7.978], [6.914, 5.585, 16.431], [4.168, 2.585, 22.122], [0.168, 9.589, 20.534], [9.086, 6.427, 15.19], [1.654, 4.487, 18.888], [7.079, 9.537, 18.067], [6.834, 7.835, 21.019], [4.388, 4.646, 17.301], [4.17, 6.084, 22.121], [3.025, 0.836, 22.544], [1.562, 7.828, 18.972], [5.467, 7.834, 22.492], [4.013, 9.655, 11.194], [0.17, 6.087, 20.534], [5.418, 9.588, 20.535], [3.802, 0.68, 15.338], [0.215, 4.335, 22.489], [7.944, 2.585, 20.73], [7.946, 6.086, 20.729], [1.774, 2.656, 18.103], [7.827, 2.814, 17.347], [9.231, 0.007, 18.161], [10.299, 2.861, 17.549], [5.709, 6.058, 18.024], [7.773, 8.879, 16.39], [2.082, 9.712, 17.05], [8.274, 4.336, 22.542], [0.754, 6.178, 18.149], [5.415, 2.587, 20.535], [3.026, 7.836, 22.543], [7.316, 0.865, 14.045], [4.389, 7.169, 16.737], [0.165, 2.584, 20.531], [9.42, 2.584, 22.118], [3.024, 4.336, 22.546], [5.343, 9.868, 17.321], [5.466, 4.334, 22.491], [9.422, 9.585, 22.122], [6.938, 1.044, 18.899], [9.419, 6.084, 22.119], [0.218, 0.837, 22.491], [8.659, 4.52, 16.613], [1.583, 4.336, 21.018], [2.696, 9.586, 20.732], [3.778, 9.273, 16.293], [5.418, 6.085, 20.534], [6.717, 7.726, 18.831], [1.542, 5.857, 16.324], [1.224, 0.918, 18.942], [8.276, 0.838, 22.546], [4.17, 9.586, 22.12], [6.833, 0.836, 21.02], [3.28, 8.428, 14.527], [0.63, 9.526, 18.353], [3.545, 5.508, 15.662], [6.524, 4.373, 18.903], [2.693, 2.586, 20.733], [2.697, 6.085, 20.732], [5.773, 2.636, 18.146], [5.466, 0.837, 22.493], [1.582, 0.835, 21.017], [0.354, 5.69, 14.259], [2.221, 5.209, 13.951], [7.945, 9.586, 20.738], [1.585, 7.836, 21.017], [3.79, 2.058, 17.86], [8.276, 7.833, 22.545], [0.217, 7.837, 22.49], [6.832, 4.336, 21.017], [10.31, 8.065, 17.188], [9.421, 8.398, 15.469], [9.07, 1.902, 18.695], [6.895, 6.413, 14.276], [1.948, 0.806, 10.779], [4.821, 5.821, 14.082], [9.433, 5.492, 18.037], [3.699, 4.392, 12.618], [5.324, 1.679, 14.01], [7.686, 8.492, 13.774], [9.768, 3.965, 14.939], [9.513, 10.243, 14.368], [9.497, 2.075, 13.973]]}, "structure_after_r2SCAN": {"cell_angstrom": [10.5, 10.5, 28.0], "elements": "Si O Si O O Si Si O Si O O O O Si O Si O O O O Si O Si O O Si Si Si O O O O Si O O Si O O O Si O O O Si O Si O O O O O O O Si Si O O O O O O O Si Si Si O Si O O Si O O O Hf O O O Hf Hf O Hf O O O O O O O O O O Hf O O O Hf O O O Hf O O O O O Hf O O O Hf O Hf O Hf Hf O Hf O O O O O Hf Hf O Hf Hf O O O Hf O Hf Hf O O Hf O O O Hf O Hf Hf Gd O O O Sm Gd O O O Sm", "tags": "0000110001101111111110100001111010101101010011010100110011100000000011001221112122121221222111111121221122212212212212111222111122122112212221111111111111", "positions_angstrom": [[4.75, 7.036, 8.801], [2.42, 5.132, 6.055], [0.911, 1.338, 6.32], [9.968, 1.146, 5.551], [8.253, 10.626, 11.999], [7.287, 5.593, 9.459], [4.015, 5.354, 6.432], [6.361, 6.863, 9.011], [9.177, 10.267, 5.984], [10.281, 7.58, 10.068], [3.531, 1.366, 12.304], [8.077, 5.046, 8.153], [4.967, 2.333, 16.062], [3.554, 0.626, 10.769], [6.512, 4.442, 10.329], [1.74, 8.541, 13.501], [2.557, 4.397, 10.704], [10.205, 6.005, 12.303], [4.436, 1.049, 9.528], [2.042, 8.82, 9.676], [1.622, 4.829, 9.49], [4.184, 5.686, 8.041], [3.064, 8.323, 10.833], [8.884, 2.545, 8.265], [4.571, 6.675, 5.644], [6.017, 2.934, 6.407], [1.333, 4.062, 6.648], [8.238, 1.34, 10.942], [2.294, 7.781, 12.149], [7.22, 5.117, 12.875], [1.583, 10.117, 13.109], [9.097, 10.41, 7.624], [3.074, 2.158, 15.76], [2.568, 8.235, 5.664], [0.863, 2.128, 12.917], [8.727, 3.839, 7.292], [0.314, 7.992, 14.096], [6.962, 1.139, 9.959], [7.56, 3.459, 6.203], [9.871, 6.133, 10.753], [10.188, 4.301, 6.655], [8.107, 2.77, 11.729], [1.618, 2.688, 5.814], [0.97, 7.788, 9.016], [1.798, 6.382, 8.987], [8.009, 10.369, 13.545], [4.386, 8.223, 7.74], [1.332, 2.343, 15.818], [6.209, 0.022, 7.659], [9.596, 0.985, 10.1], [0.701, 8.116, 7.482], [10.209, 9.089, 5.463], [3.356, 3.119, 14.45], [1.829, 1.025, 12.347], [6.171, 10.5, 6.029], [0.667, 1.459, 7.919], [8.29, 6.181, 10.554], [5.534, 3.204, 12.43], [4.113, 7.214, 10.284], [5.818, 1.536, 5.568], [7.659, 10.104, 5.454], [1.819, 3.884, 8.17], [4.148, 8.184, 6.118], [5.887, 1.155, 8.769], [1.2, 8.951, 6.177], [4.926, 4.071, 6.015], [9.696, 1.158, 8.51], [5.078, 9.391, 5.528], [0.033, 4.874, 9.952], [6.888, 3.917, 11.863], [1.77, 10.483, 6.189], [5.759, 2.565, 7.978], [6.498, 6.052, 16.31], [3.648, 2.936, 21.911], [-0.353, 9.939, 20.323], [8.663, 6.652, 15.038], [1.09, 4.72, 18.651], [6.583, 9.917, 17.899], [6.314, 8.185, 20.808], [4.068, 4.893, 17.078], [3.65, 6.434, 21.91], [2.504, 1.186, 22.333], [1.079, 8.2, 18.784], [4.947, 8.184, 22.281], [3.984, 9.612, 11.187], [-0.35, 6.438, 20.323], [4.898, 9.938, 20.325], [3.334, 0.627, 15.135], [-0.305, 4.685, 22.278], [7.424, 2.935, 20.52], [7.426, 6.436, 20.518], [1.124, 2.897, 17.8], [7.176, 3.236, 17.076], [8.692, 0.426, 18.068], [9.686, 2.977, 17.196], [5.365, 6.435, 17.945], [7.373, 9.271, 16.27], [1.385, 9.992, 16.788], [7.754, 4.686, 22.331], [0.226, 6.503, 18.064], [4.895, 2.937, 20.324], [2.506, 8.187, 22.332], [7.357, 1.207, 14.178], [3.891, 7.479, 16.92], [-0.356, 2.934, 20.32], [8.899, 2.934, 21.908], [2.503, 4.686, 22.336], [4.8, 10.098, 17.237], [4.945, 4.685, 22.28], [8.902, 9.935, 21.911], [6.375, 1.434, 18.672], [8.899, 6.434, 21.908], [-0.302, 1.187, 22.28], [8.164, 4.878, 16.351], [1.063, 4.686, 20.807], [2.176, 9.937, 20.521], [3.189, 9.474, 16.309], [4.898, 6.435, 20.323], [6.351, 8.082, 18.673], [1.097, 6.218, 16.288], [0.831, 1.207, 18.742], [7.756, 1.188, 22.335], [3.65, 9.936, 21.91], [6.313, 1.186, 20.81], [2.847, 8.269, 14.684], [0.05, 9.862, 18.206], [3.16, 6.059, 15.665], [6.066, 4.704, 18.743], [2.173, 2.937, 20.522], [2.177, 6.435, 20.521], [5.096, 3.106, 17.838], [4.946, 1.187, 22.282], [1.062, 1.185, 20.806], [0.053, 5.911, 14.199], [1.952, 5.438, 14.039], [7.425, 9.936, 20.527], [1.064, 8.186, 20.807], [3.107, 2.401, 17.491], [7.756, 8.183, 22.334], [-0.303, 8.187, 22.279], [6.312, 4.686, 20.807], [9.684, 8.295, 17.234], [9.007, 8.581, 15.426], [8.302, 2.322, 18.466], [6.546, 6.739, 14.056], [1.93, 0.794, 10.716], [4.518, 5.97, 14.186], [8.969, 5.647, 17.873], [3.474, 4.465, 12.671], [5.216, 1.702, 14.0], [7.427, 8.862, 13.726], [9.518, 4.32, 14.918], [9.432, 10.321, 14.438], [10.09, 2.056, 14.765]]}, "notes_on_the_results": {"known_limit": "Where our DFT code holds a lanthanide's 4f shell in the core, it uses pslibrary's PAW files with an added f projector. That projector was set by agreement with VASP, so a repeat in VASP isn't wholly independent. "}, "run_times": ["melt and quench of 2 cells with the learned potential PET-MAD, 64 runs (154 atoms): 2,703 to 4,880 s each on 4 vCPUs (AMD EPYC).", "r²SCAN relaxation in VASP, 128 runs (154 atoms): 825 to 3,685 s each on 16 vCPUs (AMD EPYC, Intel Xeon).", "HSE06 single point in VASP, 4 runs (154 atoms): 1,452 to 1,565 s each on 16 vCPUs (AMD EPYC)."]}